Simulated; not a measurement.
{"formula": "CoSn", "space_group": "P6/mmm", "property": "a calculation that gave no result", "of": {"calculation": "small strains"}, "method": {"name": "small strains, for the crystal as relaxed in r²SCAN", "program": "The DFT code for the ground state"}, "notes": ["The remaining notes are on the crystal's structure and ground state.", "r²SCAN puts the magnetic metals Cr, Fe and Co too low in energy beside many of their compounds, so one that has been made can seem unstable, most of all where that element is among its competing phases. r²SCAN puts grey tin, the reference for Sn, about 0.1 eV per atom too far below white tin, the metal (against the real difference in Mehl et al., arXiv:2010.07168). So a metal's formation energy can be about 0.1 eV too high for each Sn atom, as our fit to measured intermetallics also finds, with a wide scatter. That changes its energy above the hull only where elemental Sn is a competing phase."], "caution": "The crystal's structure or ground state is in some doubt; see the notes after the results.", "structure": {"cell": {"a": 5.246, "c": 4.194}, "sites": [["Co", "3f", 0.5, 0, 0], ["Sn", "1a", 0, 0, 0], ["Sn", "2d", "1/3", "2/3", 0.5]], "relaxed_in": "r²SCAN", "starting_structure": "a calculated one from the Materials Project"}, "ground_state": {"method": "r²SCAN", "program": "dft", "energy_above_hull_meV_per_atom": 64, "magnetic_order": "antiferromagnetic", "kind_of_order_is_decided_in_this_method": false}, "notes_on_the_results": {"notes": ["A strained cell's electrons did not reach self-consistency.", "The remaining notes are on the crystal's structure and ground state.", "Learned potentials relaxed some other structures of this formula and put them higher, and DFT didn't calculate them, so one may still be lower.", "The magnetic order is undecided, since the lowest states are too close to rank with confidence. DFT often gives a metal weak moments that the real one lacks, so this one's may not be real."]}, "run_times": {"this_calculation": ["r²SCAN relaxation in a fixed cell for the elastic constants, with its SCF unconverged, 7 runs (12 atoms, 847 k-points, spin-polarised): 2.0 to 9.8 min each on 16 vCPUs (AMD EPYC), summing to 36 min.", "r²SCAN relaxation in a fixed cell for the elastic constants, 3 runs (12 atoms, 847 k-points, spin-polarised): from 1.9 min to 5.9 min (both of those: 3 steps) on 16 vCPUs (AMD EPYC), summing to 9.9 min.", "Together these used 12 vCPU-hours."]}}